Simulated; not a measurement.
{"formula": "Ti8Mo2Os", "space_group": "C2/m", "property": "optical response and colour of a metal", "method": {"name": "r²SCAN", "program": "dft", "known_error": "In our tests on 21 metals, its reflectance near 633 nm missed the measured one by 4 percentage points in the median, but by 19 to 28 in copper, TiN and AuAl₂, and in an earlier test by 38 in VN."}, "notes": ["The spectrum is that of independent particles, without local fields or spin–orbit coupling. The free electrons' damping isn't calculated, but taken as 0.1 eV. The transitions between bands are smeared by 0.1 eV, and their lifetimes, which would smooth peaks and dips, are left out.", "A reflectance is a flat surface's at normal incidence, and the colour is that of its mirror reflection in daylight. They and ε are means over polarisations. The film is free-standing and has that mean ε, and the sunlight is AM1.5G. The sphere is far smaller than the wavelength, and a value for a range is a mean over photon energy. The dip is the lowest clear local minimum from 390 to 750 nm, and its place is only rough.", "The lowest plasmon is taken as the first energy at which ε₁ rises through zero with an ε₂ under 2, or under 5 if that zero is sharp. The strongest peak of energy loss can lie far higher. Over 8 eV ε₁ often grazes zero, so the plasmon can be many eV wide, and another zero could have counted. Its energy hasn't been tested against measurement."], "structure": {"cell": {"a": 14.939, "b": 4.569, "c": 5.215, "beta": 92.22}, "sites": [["Ti", "4i", 0.0852, 0, 0.4347], ["Ti", "4i", 0.177, 0, 0.9323], ["Ti", "4i", 0.3567, 0, 0.7675], ["Ti", "4i", 0.4546, 0, 0.2579], ["Mo", "4i", 0.2701, 0, 0.3511], ["Os", "2a", 0, 0, 0]], "relaxed_in": "r²SCAN", "starting_structure": "a calculated one from the Alexandria database"}, "values": {"unscreened_plasma_energy_of_free_electrons_eV": 2.94, "least_unscreened_plasma_energy_over_polarisations_eV": 2.87, "polarisation_of_plasmon_and_onset": "none, as they are those of the mean ε", "lowest_plasmon_eV": 18.83, "interband_onset_eV": null, "reflectance_percent": {"450 nm": 53, "550 nm": 52, "633 nm": 53, "650 nm": 53}, "permittivity_at_633_nm": {"ε1": 2.3, "ε2": 22}, "dip_in_reflectance": {"wavelength_nm": 560, "reflectance_percent": 52}, "interband_ε2": {"0.5 eV": 100, "0.75 eV": 62, "1 eV": 43, "1.25 eV": 36, "1.5 eV": 30, "2 eV": 21, "3 eV": 21, "5 eV": 11}, "colour_CIELAB": {"L*": 77, "a*": 0, "b*": -1, "C*": 1}, "sunlight_absorbed_by_an_opaque_piece_percent": 40, "daylight_through_a_10_nm_film_percent": 20, "width_of_hyperbolic_range_eV": 0.0, "absorption_of_a_small_sphere_in_water_um2_per_um3": {"400 to 700 nm": 11, "700 to 1350 nm": 4.6}, "mean_interband_ε2_from_800_to_2500_nm": 50}, "ground_state": {"method": "r²SCAN", "program": "dft", "energy_above_hull_meV_per_atom": 26, "magnetic_order": "none"}, "notes_on_the_results": {"notes": ["The free electrons' plasma energy is 2.94 eV (3.0 along b, 2.9 at 39° from c and 2.9 at 41° from a). The mean ε₁ first rises through zero at 1.78 eV, but with an ε₂ of 23 that is too damped to count as a plasmon. The lowest zero that is sharp, or has little loss, is the plasmon at 18.83 eV.", "The mean ε₂ of the transitions between bands is already over 1 at 0.3 eV, the lowest energy that is looked at, so no onset is given. A clear window, in which it stays under 1 just above the plasmon, is looked for only where the plasmon lies under 5 eV.", "At 633 nm, by axis, ε is −0.47 + 25i at 12° from c, 2.6 + 17i along b and 4.8 + 23i at 14° from a. Depending on the polarisation, the reflectance runs from 49 to 57%, a contrast of 9 points by the unrounded values.", "The absorption of a small sphere of it in water has no strong, clear peak between 0.5 and 5 eV, but rises to 41 μm² per μm³ by 5 eV. The sphere's plasmon needs ε₁ near −3.5 and a small ε₂.", "From 0.57 eV to 2.04 eV, ε₁ is negative for one polarisation and positive for another, and that is the widest of several such stretches. But to count as hyperbolic it has to be larger in size than ε₂ in both, and no such range is 0.05 eV wide. Within that stretch it comes nearest at 0.76 eV, where ε is −37 + 62i along b and 13 + 59i at 37° from c."]}, "run_times": {"this_property": ["r²SCAN single point with independent-particle optics (11 atoms, 405 k-points, 181 bands, k·p interpolation between the k-points): 2.0 min on 16 vCPUs (Intel Xeon)."]}}